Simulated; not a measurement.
{"formula": "Hf2RuAu6", "space_group": "C2/m", "property": "Mössbauer parameters", "of": {"nucleus": "197Au"}, "method": {"name": "r²SCAN", "program": "dft", "known_error": "Those of linear gold(I) were 11 to 38% too small, and those of square-planar gold(III) up to 1.9 mm/s off, most of all where the measured one is near zero."}, "notes": ["Spin–orbit coupling is left out, which can move the gradients at and beside Hf and Au. In our tests it moved some heavy elements' by next to nothing, and Bi's in Bi₂Se₃ by over half.", "Where the asymmetry is near 1, the signs and Vzz's axis say little."], "values": {"sites": {"Au1": {"isomer_shift_mm_per_s": null, "quadrupole_splitting_mm_per_s": 1.36, "Vzz_1e21_V_per_m2": 11.2, "asymmetry": 0.98}, "Au2": {"isomer_shift_mm_per_s": null, "quadrupole_splitting_mm_per_s": -1.02, "Vzz_1e21_V_per_m2": -9.54, "asymmetry": 0.19, "Vzz_axis": "towards a neighbouring Hf"}, "Au3": {"isomer_shift_mm_per_s": null, "quadrupole_splitting_mm_per_s": 0.68, "Vzz_1e21_V_per_m2": 6.08, "asymmetry": 0.62, "Vzz_axis": "at 47° to its shortest bond (to Hf)"}}}, "structure": {"cell": {"a": 13.064, "b": 3.851, "c": 6.728, "beta": 111.4}, "sites": [["Hf", "4i", 0.4448, 0, 0.7001], ["Ru", "2a", 0, 0, 0], ["Au", "4i", 0.1035, 0, 0.6629], ["Au", "4i", 0.2231, 0, 0.3365], ["Au", "4i", 0.3356, 0, 0.9988]], "relaxed_in": "r²SCAN", "starting_structure": "a calculated one from the Alexandria database"}, "ground_state": {"method": "r²SCAN", "program": "dft", "energy_above_hull_meV_per_atom": 53, "magnetic_order": "none"}, "notes_on_the_results": {"notes": ["The parameters are for atoms at rest. Velocities are for the γ ray of 77.3 keV. The splitting has the sign of eQVzz, for the ground level's tabulated quadrupole moment Q of +547 mb (Stone, IAEA, INDC(NDS)-0833, 2021). A site's number counts its element's sites in the structure's order.", "At Au1 the isomer shift comes out as +2.40 mm/s.", "At Au1 the asymmetry is so near 1 that the quadrupole splitting and Vzz have no sign.", "At Au2 the isomer shift comes out as +2.02 mm/s.", "At Au3 the isomer shift comes out as +1.60 mm/s.", "By Löwdin's projections in the DFT code, Au1's d orbitals hold 9.62 electrons, and dxy + dx²−y² − (dxz + dyz)/2 − dz² is −0.03, with z along the axis of Vzz; Au2's d orbitals hold 9.63 electrons, and dxy + dx²−y² − (dxz + dyz)/2 − dz² is +0.02, with z along the axis of Vzz; Au3's d orbitals hold 9.64 electrons, and dxy + dx²−y² − (dxz + dyz)/2 − dz² is +0.02, with z along the axis of Vzz. These counts move charge from anions to cations, so they compare only between sites with like neighbours, and to about 0.03 electron. A positive imbalance makes Vzz more positive, but uneven p orbitals, which aren't counted, often outweigh it.", "The isomer shift is against a source in Pt, from the density at the nucleus by a straight line that is fitted to the measured shifts of 12 sites. It misses those by nearly a fifth of their range, so the shift isn't given as a value."]}, "run_times": {"this_property": ["r²SCAN single point with electric field gradients (9 atoms, 2,916 k-points): 82 s on 16 vCPUs (Intel Xeon).", "r²SCAN single point with electric field gradients on a coarser k-mesh as a check (9 atoms, 1,280 k-points): 45 s on 16 vCPUs (Intel Xeon).", "r²SCAN single point (9 atoms, 648 k-points): 14 s on 16 vCPUs (AMD EPYC).", "Together these used 38 vCPU-minutes."]}}